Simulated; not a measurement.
{"formula": "Cs4ZnGe2O7", "space_group": "P-1", "property": "band gap", "method": {"name": "HSE06, without phonons or spin–orbit coupling, but for the values that name the coupling", "program": "dft", "known_error": "In our tests on crystals other than halides to which it gave 4 to 6 eV, HSE06 missed 14 measured band gaps by 0.4 eV on average, nearly always too narrow, and 28 edges of absorption by as much, either way."}, "notes": ["Coordinates of k are in the reciprocal axes of the conventional cell."], "values": {"band_gap_eV": 4.02, "gap_type": "indirect", "valence_top_at": "zone-boundary point k = (0.5, −0.5, 0)", "conduction_bottom_at": "Γ", "least_direct_gap_eV": 4.17, "least_direct_gap_at": "Γ", "band_gap_with_spin_orbit_eV": 4.02}, "structure": {"cell": {"a": 6.672, "b": 7.624, "c": 7.585, "alpha": 114.66, "beta": 107.75, "gamma": 100.6}, "sites": [["Cs", "2i", 0.1835, 0.7742, 0.4174], ["Cs", "2i", 0.4359, 0.7225, 0.9554], ["Zn", "1a", 0, 0, 0], ["Ge", "2i", 0.2774, 0.2718, 0.4185], ["O", "1h", 0.5, 0.5, 0.5], ["O", "2i", 0.0163, 0.2579, 0.2505], ["O", "2i", 0.2941, 0.2599, 0.6436], ["O", "2i", 0.3028, 0.0582, 0.2193]], "relaxed_in": "r²SCAN", "starting_structure": "a calculated one from the Open Quantum Materials Database"}, "ground_state": {"method": "r²SCAN", "program": "dft", "energy_above_hull_meV_per_atom": 50, "band_gap_eV": 2.95, "magnetic_order": "none"}, "notes_on_the_results": {"notes": ["Spin–orbit coupling doesn't change the gap in r²SCAN on this structure, and so is taken not to change HSE06's."]}, "run_times": {"this_property": ["HSE06 single point with band energies (14 atoms, 36 k-points, bands at 7 k-points): 44 s on 16 vCPUs (Intel Xeon).", "r²SCAN+SOC single point with band energies (14 atoms, 36 k-points, with a search for the band edges over many further k-points): 51 s on 16 vCPUs (Intel Xeon).", "Together these used 25 vCPU-minutes.", "Of these, the runs added for a study of the band edges with spin–orbit coupling (methods run: r²SCAN+SOC) used 14 vCPU-minutes.", "A calculation may also rest on runs that weren't added for it."]}}